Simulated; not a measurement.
{"formula": "SrCr2O4", "space_group": "P2_1/m", "property": "altermagnetism and spin splitting", "method": {"name": "r²SCAN+U (U = 1 eV on Cr)", "program": "dft", "known_error": "Its classing of a given order agreed with a second analysis for all 137 antiferromagnets in our tests, so it is as sure as the calculated order and structure."}, "notes": ["The remaining notes are on the crystal's structure and ground state.", "In our tests on oxides, the gap in r²SCAN with a U missed measured ones by 0.5 eV on average, and was about as often too wide as too narrow.", "r²SCAN+U can choose the wrong magnetic order, or give one to a crystal that really has none."], "values": {"is_altermagnet": false, "largest_spin_moment_within_a_sphere_μB": 2.43}, "structure": {"cell": {"a": 5.809, "b": 3.977, "c": 7.446, "beta": 101.38}, "sites": [["Sr", "2e", 0.2305, 0.25, 0.4267], ["Cr", "2e", 0.348, 0.25, 0.8765], ["Cr", "2e", 0.8457, 0.25, 0.8898], ["O", "2e", 0.0414, 0.25, 0.6984], ["O", "2e", 0.1478, 0.25, 0.0731], ["O", "2e", 0.5585, 0.25, 0.6967], ["O", "2e", 0.6421, 0.25, 0.074]], "relaxed_in": "r²SCAN+U (U = 1 eV on Cr)", "starting_structure": "a calculated one from the Open Quantum Materials Database"}, "ground_state": {"method": "r²SCAN+U", "program": "dft", "energy_above_hull_meV_per_atom": 12, "magnetic_order": "antiferromagnetic"}, "notes_on_the_results": {"notes": ["In the calculated order, spins are opposed in all of the Cr1–Cr2 pairs at 2.87 Å and in all at 2.94 Å. An element's sites are numbered as they come in the structure. The real crystal's pattern can be another.", "It isn't an altermagnet, since an inversion takes one spin's atoms to the other's, which makes the two spins' bands the same at every k-point. None of the orders that were searched is one.", "The remaining notes are on the crystal's structure and ground state.", "The crystal lies 12 meV per atom above another structure of this formula, a measured one (COD 2002205) in space group Pmmn."]}}